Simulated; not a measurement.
{"property": "hyperfine couplings of a paramagnetic defect, as ESR and ENDOR would see them", "host": "wurtzite AlN", "formula": "AlN", "defect": "Ca on a site of Al next to Zn on a site of Al", "symbol": "Ca_Al–Zn_Al", "charge": 1, "spin_S": "3/2", "method": "Every coupling is calculated by DFT, and not measured, in the plane-wave PAW program VASP 6.6.1 (a patched build), with the tensors as in Szász, Hornos, Marsman and Gali (Phys. Rev. B 88, 075202). Each is under its method's name: the screened hybrid HSE06; DD-PBE0, an unscreened hybrid with a share of 1/ε∞ = 0.236 of exact exchange (with ε∞ from r²SCAN in our DFT code); the meta-GGA r²SCAN; or the GGA PBEsol. With less exact exchange a trapped carrier tends to spread further. The cell has 160 sites, on r²SCAN's lattice from our DFT code, with the Γ point alone, a cutoff of 400 eV and the PAW files Al_GW, Ca_sv_GW, N and Zn_GW. The starting structure and the spin came from an earlier search over sites, shapes and spins, in r²SCAN and HSE06 in our DFT code. HSE06 relaxed it at that spin, aiming at forces under 0.05 eV/Å. Each method was then made self-consistent at that one structure and spin, from HSE06's orbitals. To show the one k-point's error, which is probably smaller in the hybrids, PBEsol was also run on a 2×2×2 Monkhorst–Pack mesh. The contact term includes VASP's perturbative term for the core's polarisation at N, which VASP finds with a GGA's potential in every method. It leaves out the frozen core's polarisation at Al, Ca and Zn. No zero-field splitting is given, since this method can't give one for spins on heavier atoms or on separate anions. The calculation is scalar-relativistic, with no spin–orbit coupling, and so has no g shift and no orbital term. It has no vibrations either. Nuclear spins, moments and abundances are from EasySpin's table, after Stone (IAEA INDC(NDS)-0658 and 0650). For Zn the quadrupole moment is from Stone's later table (INDC(NDS)-0833).", "lab_check": "For nuclei other than transition-metal guests' own, the method passed its check against 73 measured couplings of 45 centres: HSE06's median error in a coupling's size was 7%, with 65 within 30%. DD-PBE0's was 7%, r²SCAN's 10% and PBEsol's 19%. HSE06's median error in 16 measured quadrupole couplings' sizes was 8%, and 58 of 71 centres had the point group of their source's model. Signs weren't checked, and many of the measured values were read from abstracts or from others' tables. Another 8 measured centres have no finished calculation.", "known_error": "In tests in HSE06 on a few centres, the largest coupling of the atom with the most spin changed by up to 7% in a cell twice as large (5 centres, in SiC, AlN, Si₃N₄ and HfO₂), by up to 3% with a higher cutoff and finer grids (9 centres), and by under 1% when relaxed further (10). In the first two of those tests, weaker couplings changed by up to 11% and 6%. All of those were at the Γ point. For five more centres in smaller cells of InGaZnO₄, In₂O₃ and ZnO, three of them at a mean-value point, the higher cutoff and finer grids changed none by over 4%. In narrower gaps the spin reaches further, and the errors are larger: for Se⁺ in Si, in PBEsol, 512 sites on a mesh changed the nearest Si's coupling by about 20%, and a weaker one by over a factor of two. Each PAW file was tested on a few small radicals or free ions, against all-electron X2C in PySCF in the same functional, with the coupling's operator by our own code. Each isotope below has VASP's error in a for the worst test with s-like spin, and for the worst with pure p or d spin, whose a comes from polarisation alone, where there was such a test. Those errors are percentages of the all-electron HSE06 value, and a positive one lies on the side away from zero. With p or d spin, much of r²SCAN's and PBEsol's difference from HSE06 in a is this error in the core's treatment, so b and the atoms' spins compare the functionals more fairly. The field gradients weren't tested in that way. Quadrupole couplings of B, Zn, Ga, Ge and In may be somewhat off. Searching 61 defects again, with three times the random moves, found a lower state at 7 of their 183 stable charges (4%).", "definitions": "Couplings are for H = S·A·I, with the state's whole spin S, and include the sign of the isotope's magnetic moment. The isotropic part a is the contact term. The axial part b is half of the dipolar principal value of largest size, so an axial tensor has a + 2b along its axis and a − b across it. At g = 2, 28.0 MHz splits a line by 1 mT. Vzz is the electric field gradient's principal value of largest size, and η is |Vxx − Vyy|/|Vzz|. In the methods other than HSE06, b and Vzz are from the principal values whose axes lie nearest to HSE06's. An atom's spin is the net spin, in electrons, of all the space that is nearer to it than to any other atom, so a vacancy's is shared among its neighbours. The parts by angular momentum are those within its PAW sphere, which misses much of a diffuse orbital and can take in some of a neighbour's. Places are in Å from the defect's middle. They and the axes are in the Cartesian frame of the primitive cell below. A small v is a vacancy.", "notes": ["The search's lowest state has opposed spins, whose couplings one determinant can't give, so the state with those spins parallel is given by our choice.", "Another state, with Sz = 1/2, was relaxed too, and in HSE06 lies 0.00 eV below this one, which is too close to tell which is the ground state. That one has opposed spins, and so is a mixture of spin states, whose own energies usually lie further apart.", "The quadrupole coupling of Al may be somewhat too small, through its PAW file."], "structure_in_HSE06": {"in_words": "One Zn lies on a 4-fold site of Al, with 4 N at 1.97 to 2.07 Å. One Ca lies on a 4-fold site of Al, with 5 N at 2.19 to 2.74 Å. Those two atoms are 3.00 Å apart.", "atoms_as_element_x_y_z_spin": ["Zn -0.81 -0.47 -1.17 0.04", "Ca 0.81 0.47 1.17 0.13", "N -2.44 0.51 -1.67 0.06", "N -0.78 -2.38 -1.67 0.06", "N 0.90 0.52 -1.57 0.02", "N -1.06 -0.62 0.88 0.70", "N 2.67 -0.65 0.71 0.75", "N 0.77 2.65 0.71 0.75", "N 0.77 0.45 3.44 0.03"]}, "spin_on_all_atoms_by_element": {"HSE06": {"Al": -0.01, "Ca": 0.13, "N": 2.84, "Zn": 0.04}, "DD-PBE0": {"Al": 0.0, "Ca": 0.13, "N": 2.84, "Zn": 0.04}, "r²SCAN": {"Al": -0.01, "Ca": 0.12, "N": 2.84, "Zn": 0.05}, "PBEsol": {"Al": 0.05, "Ca": 0.1, "N": 2.78, "Zn": 0.07}, "PBEsol on the mesh": {"Al": 0.06, "Ca": 0.1, "N": 2.77, "Zn": 0.07}}, "isotopes": {"⁴³Ca": {"I": "7/2", "γ/2π_MHz/T": -2.869, "Q_barn": -0.0408, "natural_abundance_percent": 0.135, "tests_on_radicals": {"with s-like spin": {"all_electron_a_in_HSE06_MHz": -299, "VASP's_error_percent": {"HSE06": 2, "r²SCAN": 3, "PBEsol": 3}}, "VASP's_error_in_b_in_HSE06_percent": -3}}, "⁶⁷Zn": {"I": "5/2", "γ/2π_MHz/T": 2.669, "Q_barn": 0.122, "natural_abundance_percent": 4.1, "tests_on_radicals": {"with s-like spin": {"all_electron_a_in_HSE06_MHz": 577, "VASP's_error_percent": {"HSE06": -2, "r²SCAN": -1, "PBEsol": 0}}, "VASP's_error_in_b_in_HSE06_percent": 3}}, "¹⁴N": {"I": "1", "γ/2π_MHz/T": 3.078, "Q_barn": 0.02044, "natural_abundance_percent": 99.632, "tests_on_radicals": {"with s-like spin": {"all_electron_a_in_HSE06_MHz": 127, "VASP's_error_percent": {"HSE06": 2, "r²SCAN": 13, "PBEsol": 5}}, "with pure p spin": {"all_electron_a_in_HSE06_MHz": 26.2, "VASP's_error_percent": {"HSE06": 6, "r²SCAN": 67, "PBEsol": 22}}, "VASP's_error_in_b_in_HSE06_percent": 3}}, "²⁷Al": {"I": "5/2", "γ/2π_MHz/T": 11.103, "Q_barn": 0.1466, "natural_abundance_percent": 100.0, "tests_on_radicals": {"with s-like spin": {"all_electron_a_in_HSE06_MHz": 640, "VASP's_error_percent": {"HSE06": -1, "r²SCAN": -5, "PBEsol": 0}}, "with pure p spin": {"all_electron_a_in_HSE06_MHz": -118, "VASP's_error_percent": {"HSE06": 4, "r²SCAN": 11, "PBEsol": -4}}, "VASP's_error_in_b_in_HSE06_percent": 0}}}, "about_the_shells": "No symmetry was imposed on the runs. The approximate point group has those of the crystal's operations that keep the nearby atoms within 0.07 Å (0.2 Å in a flexible network, if its bonds match), and the main spins and their couplings within 15%, in HSE06 or on a mesh if one was run. Spins and tensors are averaged over it, since the supercell and its k-point often have less symmetry than the defect. Where they split like nuclei by more than that, the group found is too low. A shell is the nuclei of one element that lie about as far from the defect's middle and whose principal values match within about 5% of the largest, by symmetry or by chance. Its values are their mean, and its place, neighbours and axis are those of one of them. Only the defect's own atoms, those with the most spin and the most strongly coupled are given, and none that lies nearly as close to the defect's image in the next cell. The values are for one frozen structure, whose spin can be gathered on fewer atoms than ESR finds. A real centre that hops or tunnels between like distortions shows their average, and one on another of the host's sites may differ.", "approximate_point_group": "Cs", "shells": [{"nucleus": "⁴³Ca", "count": 1, "role": "the defect's own", "place_Å": "0.81 0.47 1.17", "from_the_nearest_atom_with_the_most_spin_Å": 2.22, "neighbours": "5 N at 2.19 to 2.74 Å", "spin_on_each_atom": {"HSE06": 0.126, "DD-PBE0": 0.126, "r²SCAN": 0.115, "PBEsol": 0.1, "PBEsol on the mesh": 0.102}, "spin_in_its_sphere_in_HSE06": {"s": 0.025, "p": 0.025, "d": 0.088}, "isotropic_a_MHz": {"HSE06": -22.3, "DD-PBE0": -21.9, "r²SCAN": -11.5, "PBEsol": 3.94, "PBEsol on the mesh": 1.91}, "axial_b_MHz": {"HSE06": 2.5, "DD-PBE0": 2.5, "r²SCAN": 2.49, "PBEsol": 2.49, "PBEsol on the mesh": 2.38}, "principal_values_in_HSE06_MHz": [-26.0, -23.6, -17.3], "axis_of_b_in_HSE06": "0.18 0.10 0.98", "quadrupole_coupling_eQVzz/h_MHz": {"HSE06": 3.56, "DD-PBE0": 3.54, "r²SCAN": 3.06, "PBEsol": 2.35, "PBEsol on the mesh": 2.19}, "η_in_HSE06": 0.7}, {"nucleus": "⁶⁷Zn", "count": 1, "role": "the defect's own", "place_Å": "-0.81 -0.47 -1.17", "from_the_nearest_atom_with_the_most_spin_Å": 3.96, "neighbours": "4 N at 1.97 to 2.07 Å", "spin_on_each_atom": {"HSE06": 0.036, "DD-PBE0": 0.038, "r²SCAN": 0.053, "PBEsol": 0.068, "PBEsol on the mesh": 0.071}, "spin_in_its_sphere_in_HSE06": {"s": -0.009, "p": 0.012, "d": 0.038}, "isotropic_a_MHz": {"HSE06": -13.1, "DD-PBE0": -13.1, "r²SCAN": -12.8, "PBEsol": -6.98, "PBEsol on the mesh": -7.17}, "axial_b_MHz": {"HSE06": 2.1, "DD-PBE0": 2.13, "r²SCAN": 2.4, "PBEsol": 2.37, "PBEsol on the mesh": 2.55}, "principal_values_in_HSE06_MHz": [-16.0, -14.4, -8.91], "axis_of_b_in_HSE06": "-0.15 -0.09 0.98", "quadrupole_coupling_eQVzz/h_MHz": {"HSE06": 25.8, "DD-PBE0": 25.8, "r²SCAN": 26.2, "PBEsol": 24.3, "PBEsol on the mesh": 25.2}, "η_in_HSE06": 0.24}, {"nucleus": "¹⁴N", "count": 2, "role": "the one with the most spin in HSE06", "place_Å": "2.67 -0.65 0.71", "neighbours": "3 Al at 1.90 to 1.95 Å and 1 Ca at 2.22 Å", "spin_on_each_atom": {"HSE06": 0.747, "DD-PBE0": 0.744, "r²SCAN": 0.673, "PBEsol": 0.512, "PBEsol on the mesh": 0.524}, "spin_in_its_sphere_in_HSE06": {"s": 0.018, "p": 0.489}, "isotropic_a_MHz": {"HSE06": 7.58, "DD-PBE0": 7.36, "r²SCAN": 13.5, "PBEsol": 4.43, "PBEsol on the mesh": 4.53}, "core's_part_of_a_in_HSE06_MHz": -11.7, "axial_b_MHz": {"HSE06": 11.8, "DD-PBE0": 11.7, "r²SCAN": 10.8, "PBEsol": 7.81, "PBEsol on the mesh": 8.02}, "principal_values_in_HSE06_MHz": [31.1, -4.22, -4.14], "axis_of_b_in_HSE06": "0.82 -0.47 -0.32", "quadrupole_coupling_eQVzz/h_MHz": {"HSE06": 5.21, "DD-PBE0": 5.19, "r²SCAN": 4.55, "PBEsol": 3.01, "PBEsol on the mesh": 3.13}, "η_in_HSE06": 0.01}, {"nucleus": "¹⁴N", "count": 1, "place_Å": "-1.06 -0.62 0.88", "from_the_nearest_atom_with_the_most_spin_Å": 3.74, "neighbours": "2 Al at 1.86 Å, 1 Zn at 2.07 Å and 1 Ca at 2.19 Å", "spin_on_each_atom": {"HSE06": 0.698, "DD-PBE0": 0.694, "r²SCAN": 0.643, "PBEsol": 0.58, "PBEsol on the mesh": 0.583}, "spin_in_its_sphere_in_HSE06": {"s": 0.016, "p": 0.456}, "isotropic_a_MHz": {"HSE06": 6.52, "DD-PBE0": 6.3, "r²SCAN": 12.6, "PBEsol": 4.78, "PBEsol on the mesh": 4.86}, "core's_part_of_a_in_HSE06_MHz": -10.9, "axial_b_MHz": {"HSE06": 10.7, "DD-PBE0": 10.6, "r²SCAN": 9.44, "PBEsol": 6.43, "PBEsol on the mesh": 6.68}, "principal_values_in_HSE06_MHz": [27.8, -4.53, -3.75], "axis_of_b_in_HSE06": "0.56 0.33 0.76", "quadrupole_coupling_eQVzz/h_MHz": {"HSE06": 5.53, "DD-PBE0": 5.52, "r²SCAN": 4.83, "PBEsol": 3.3, "PBEsol on the mesh": 3.58}, "η_in_HSE06": 0.11}, {"nucleus": "²⁷Al", "count": 2, "place_Å": "2.41 3.24 1.47", "from_the_nearest_atom_with_the_most_spin_Å": 1.9, "neighbours": "4 N at 1.86 to 1.90 Å", "spin_on_each_atom": {"HSE06": -0.005, "DD-PBE0": -0.005, "r²SCAN": -0.006, "PBEsol": -0.001, "PBEsol on the mesh": -0.001}, "spin_in_its_sphere_in_HSE06": {"s": -0.003, "p": -0.006, "d": 0.003}, "isotropic_a_MHz": {"HSE06": -9.35, "DD-PBE0": -9.3, "r²SCAN": -8.59, "PBEsol": -5.91, "PBEsol on the mesh": -6.19}, "axial_b_MHz": {"HSE06": 0.3, "DD-PBE0": 0.3, "r²SCAN": 0.21, "PBEsol": 0.17, "PBEsol on the mesh": 0.18}, "principal_values_in_HSE06_MHz": [-9.75, -9.56, -8.74], "axis_of_b_in_HSE06": "0.81 0.47 0.35", "quadrupole_coupling_eQVzz/h_MHz": {"HSE06": 6.18, "DD-PBE0": 6.17, "r²SCAN": 5.36, "PBEsol": 4.53, "PBEsol on the mesh": 4.59}, "η_in_HSE06": 0.68}, {"nucleus": "²⁷Al", "count": 2, "place_Å": "2.36 -2.37 1.47", "from_the_nearest_atom_with_the_most_spin_Å": 1.9, "neighbours": "4 N at 1.86 to 1.90 Å", "spin_on_each_atom": {"HSE06": -0.004, "DD-PBE0": -0.004, "r²SCAN": -0.005, "PBEsol": -0.001, "PBEsol on the mesh": -0.001}, "spin_in_its_sphere_in_HSE06": {"s": -0.003, "p": -0.006, "d": 0.004}, "isotropic_a_MHz": {"HSE06": -9.21, "DD-PBE0": -9.15, "r²SCAN": -8.49, "PBEsol": -5.97, "PBEsol on the mesh": -6.11}, "axial_b_MHz": {"HSE06": 0.31, "DD-PBE0": 0.31, "r²SCAN": 0.22, "PBEsol": 0.19, "PBEsol on the mesh": 0.2}, "principal_values_in_HSE06_MHz": [-9.62, -9.42, -8.59], "axis_of_b_in_HSE06": "0.01 0.94 -0.34", "quadrupole_coupling_eQVzz/h_MHz": {"HSE06": 6.6, "DD-PBE0": 6.59, "r²SCAN": 5.77, "PBEsol": 4.91, "PBEsol on the mesh": 4.97}, "η_in_HSE06": 0.56}, {"nucleus": "²⁷Al", "count": 2, "place_Å": "-0.83 -2.36 1.46", "from_the_nearest_atom_with_the_most_spin_Å": 3.97, "neighbours": "4 N at 1.86 to 1.89 Å", "spin_on_each_atom": {"HSE06": -0.002, "DD-PBE0": -0.002, "r²SCAN": -0.003, "PBEsol": 0.002, "PBEsol on the mesh": 0.002}, "spin_in_its_sphere_in_HSE06": {"s": -0.003, "p": -0.006, "d": 0.004}, "isotropic_a_MHz": {"HSE06": -8.36, "DD-PBE0": -8.29, "r²SCAN": -8.25, "PBEsol": -7.04, "PBEsol on the mesh": -6.98}, "axial_b_MHz": {"HSE06": 0.26, "DD-PBE0": 0.26, "r²SCAN": 0.23, "PBEsol": 0.39, "PBEsol on the mesh": 0.39}, "principal_values_in_HSE06_MHz": [-8.73, -8.51, -7.84], "axis_of_b_in_HSE06": "0.11 0.95 -0.29", "quadrupole_coupling_eQVzz/h_MHz": {"HSE06": -3.31, "DD-PBE0": -3.3, "r²SCAN": -3.06, "PBEsol": -3.04, "PBEsol on the mesh": -3.03}, "η_in_HSE06": 0.76}, {"nucleus": "²⁷Al", "count": 2, "place_Å": "2.42 -0.49 -1.21", "from_the_nearest_atom_with_the_most_spin_Å": 1.95, "neighbours": "4 N at 1.85 to 1.95 Å", "spin_on_each_atom": {"HSE06": -0.002, "DD-PBE0": -0.001, "r²SCAN": -0.003, "PBEsol": 0.002, "PBEsol on the mesh": 0.002}, "spin_in_its_sphere_in_HSE06": {"s": -0.002, "p": -0.005, "d": 0.003}, "isotropic_a_MHz": {"HSE06": -7.26, "DD-PBE0": -7.22, "r²SCAN": -7.21, "PBEsol": -5.68, "PBEsol on the mesh": -5.65}, "axial_b_MHz": {"HSE06": 0.3, "DD-PBE0": 0.3, "r²SCAN": 0.21, "PBEsol": 0.16, "PBEsol on the mesh": 0.16}, "principal_values_in_HSE06_MHz": [-7.56, -7.56, -6.66], "axis_of_b_in_HSE06": "0.20 -0.09 0.98", "quadrupole_coupling_eQVzz/h_MHz": {"HSE06": 10.8, "DD-PBE0": 10.7, "r²SCAN": 9.84, "PBEsol": 8.82, "PBEsol on the mesh": 8.87}, "η_in_HSE06": 0.25}], "agreement_between_methods": {"about": "Each is against HSE06. The overlap is 1 − Σ|s − s′|/Σ(|s| + |s′|) over all atoms, and is 1 where their spins are the same. The counts and the mean are over the shells above that have a principal value of 5 MHz or more in HSE06, and the mean is of the changes' sizes, in the principal value whose axis lies nearest to that of HSE06's largest. DD-PBE0 has nearly HSE06's share of exact exchange in this host, so their agreement is little test.", "DD-PBE0": {"overlap_of_the_atoms'_spins": 1.0, "shells_with_the_same_sign_of_a": "8 of 8", "same_strongest_shell": true, "mean_change_in_the_largest_principal_value_percent": 1}, "r²SCAN": {"overlap_of_the_atoms'_spins": 0.93, "shells_with_the_same_sign_of_a": "8 of 8", "same_strongest_shell": true, "mean_change_in_the_largest_principal_value_percent": 12}, "PBEsol": {"overlap_of_the_atoms'_spins": 0.8, "shells_with_the_same_sign_of_a": "7 of 8", "same_strongest_shell": true, "mean_change_in_the_largest_principal_value_percent": 40}}, "host_crystal": {"space_group": "P6_3mc", "primitive_cell_Å": ["3.1071 0.0000 0.0000", "-1.5536 2.6908 0.0000", "0.0000 0.0000 4.9789"], "supercell_matrix": [[-4, 0, 0], [1, -2, 2], [2, 5, 0]], "nearest_image_Å": 12.4}, "run_times": ["a rough start in PBEsol or PBEsol+U, an HSE06 relaxation, and the couplings in HSE06 and then in the three other methods, and in PBEsol on a mesh, in VASP (160 atoms): 4,612 s on 16 vCPUs (AMD EPYC).", "a rough start in PBEsol or PBEsol+U and an HSE06 relaxation of the other state, in VASP (160 atoms): 1,311 s on 16 vCPUs (Intel Xeon)."]}